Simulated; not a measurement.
{"formula": "SrYSe2F", "space_group": "P4/nmm", "property": "effective masses", "method": {"name": "r²SCAN without spin–orbit coupling or phonons, as the bare bands' conductivity masses, averaged over each edge's carriers at 300 K", "program": "The DFT code and BoltzTraP2 26.3.1"}, "notes": ["A carrier's mass is the harmonic mean over directions.", "The distance to the next band is the least at one k-point, among the states within 0.1 eV of the edge.", "Values are capped at 50 mₑ. A heavier mass is only rough, and the interpolation's noise can make it far too light.", "Coordinates of k are in the reciprocal axes of the conventional cell."], "caution": "Some of these results are doubtful; see the notes after them.", "structure": {"origin_choice": 2, "cell": {"a": 4.103, "c": 14.429}, "sites": [["Sr", "2c", 0.25, 0.25, 0.0973], ["Y", "2c", 0.25, 0.25, 0.6223], ["Se", "2c", 0.25, 0.25, 0.4094], ["Se", "2c", 0.25, 0.25, 0.8025], ["F", "2a", 0.75, 0.25, 0]], "relaxed_in": "r²SCAN", "starting_structure": "a calculated one from the Alexandria database"}, "values": {"electron_mass_mₑ": 0.39, "electron_masses_by_direction_mₑ": {"in the ab plane": 0.26, "along c": "over 50"}, "electron_density_of_states_mass_mₑ": 0.82, "effective_density_of_conduction_states_at_300_K_per_cm3": 1.9e+19, "conduction_bottom_at": "Γ", "distance_to_the_next_conduction_band_eV": 0.53, "hole_mass_mₑ": 1.4, "hole_masses_by_direction_mₑ": {"in the ab plane": 0.93, "along c": 23}, "hole_density_of_states_mass_mₑ": 11, "effective_density_of_valence_states_at_300_K_per_cm3": 9.1e+20, "valence_top_at": "near k = (0.33, 0, 0)", "distance_to_the_next_valence_band_eV": 0.0}, "ground_state": {"method": "r²SCAN", "program": "dft", "energy_above_hull_meV_per_atom": 93, "magnetic_order": "none"}, "notes_on_the_results": {"notes": ["Electrons, whose edge lies at Γ: 0.26 mₑ in the ab plane and 21000 along c, with a harmonic mean of 0.39. Their density-of-states mass, with all bands and valleys, is 0.82 mₑ. At the edge's own wavevector, the next band lies 0.54 eV higher. Among the states within 0.1 eV of the edge, that vertical distance falls to about 0.53 eV.", "With spin–orbit coupling the valence top is at Γ, so the holes' masses may differ from these.", "The gap of these bands, 0.38 eV, is well under HSE06's with spin–orbit coupling, 0.68, so a light band's mass is probably too light.", "The remaining notes are on the crystal's structure and ground state.", "In r²SCAN, a gap as narrow as this crystal's is often half the real one, or less."], "on_the_method": {"known_error": "These bands' gap is far from HSE06's, which our tests don't cover, and a light band's mass can then be off by a factor of two or more."}}, "run_times": {"this_property": ["r²SCAN single point with band energies, 2 runs (10 atoms, 128 k-points): 13 s (bands at 2 k-points) and 17 s (bands at 30 k-points) on 4 vCPUs (AMD EPYC).", "r²SCAN single point with band energies, 5 runs (10 atoms, 128 k-points): from 11 s (bands at 106 k-points) to 21 s (bands at 320 k-points) on 16 vCPUs (AMD EPYC), summing to 74 s.", "BoltzTraP2, band interpolation and Boltzmann transport (10 atoms, 5 bands, 606 irreducible k-points): 13 s on 4 vCPUs (AMD EPYC).", "Together these used 23 vCPU-minutes."]}}